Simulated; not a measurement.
{"formula": "Zr2Cr2Ge2C", "space_group": "C2/m", "property": "altermagnetism and spin splitting", "method": {"name": "r²SCAN", "program": "dft", "known_error": "Its classing of a given order agreed with a second analysis for all 137 antiferromagnets in our tests, so it is as sure as the calculated order and structure."}, "notes": ["In the calculated order, spins are opposed in all of the Cr–Cr pairs at 2.54 Å and in none at 3.66 Å. The real crystal's pattern can be another.", "The remaining notes are on the crystal's structure and ground state.", "r²SCAN puts the magnetic metals Cr, Fe and Co too low in energy beside many of their compounds, so one that has been made can seem unstable, most of all where that element is among its competing phases.", "r²SCAN can give a metal moments that are too large, or that the real one lacks, and can choose the wrong order."], "structure": {"cell": {"a": 10.486, "b": 3.656, "c": 6.685, "beta": 123.76}, "sites": [["Zr", "4i", 0.4395, 0, 0.7227], ["Cr", "4i", 0.206, 0, 0.0803], ["Ge", "4i", 0.1433, 0, 0.6558], ["C", "2a", 0, 0, 0]], "relaxed_in": "r²SCAN", "starting_structure": "a calculated one from the Alexandria database"}, "values": {"is_altermagnet": false, "largest_spin_moment_within_a_sphere_μB": 1.72}, "ground_state": {"method": "r²SCAN", "program": "dft", "energy_above_hull_meV_per_atom": 69, "magnetic_order": "antiferromagnetic"}, "notes_on_the_results": {"notes": ["It isn't an altermagnet, since an inversion takes one spin's atoms to the other's, which makes the two spins' bands the same at every k-point. None of the orders that were searched is one."]}}